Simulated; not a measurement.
{"formula": "Sr4MgSi2N6", "space_group": "Fddd", "property": "relaxed structure and formation energy", "method": {"name": "r²SCAN", "program": "dft", "known_error": "On compounds other than oxides and halides in our tests, it missed measured formation enthalpies by 0.06 eV per atom and volumes by 1.6% on average. Its competing phases and elements may have used one too. Put on one zero, their energies agreed within 0.13 meV per atom in nine of ten, but about one magnetic run in fifty ended in another state."}, "notes": ["A learned potential took the relaxation's first steps, and DFT finished it. No distortion of lower symmetry was looked for, except any that an order of spins or orbitals brings, so the crystal may be unstable against one.", "The hull is built from a list of measured and predicted phases of these elements, in the same method. Most of those were relaxed by a learned potential and then loosely by DFT, which in a few left the potential's cell as it was.", "A label such as Sr1 counts that element's sites, in the structure's order.", "The formation energy is relative to fcc Sr (ferromagnetic in r²SCAN, unlike the real metal; the moments lower that metal by about 8 meV per Sr atom), hcp Mg, diamond Si and N₂ molecules.", "Our list of phases has no other structure of this formula, so none was compared.", "The gap in r²SCAN is typically 20 to 30% too narrow, by our tests."], "structure": {"origin_choice": 2, "cell": {"a": 7.737, "b": 10.449, "c": 19.828}, "sites": [["Sr", "16g", 0.125, 0.125, 0.2912], ["Sr", "16g", 0.125, 0.125, 0.4741], ["Mg", "8a", 0.125, 0.125, 0.125], ["Si", "16e", 0.4675, 0.125, 0.125], ["N", "16f", 0.125, 0.4979, 0.125], ["N", "32h", 0.0871, 0.3707, 0.4456]], "relaxed_in": "r²SCAN", "before_relaxation": {"source": "a guess, made by putting other elements into another crystal's structure, and relaxing or resizing it with learned potentials", "space_group": "Fddd", "origin_choice": 2, "cell": {"a": 7.741, "b": 10.414, "c": 19.864}, "sites": [["Sr", "16g", 0.125, 0.125, 0.2908], ["Sr", "16g", 0.125, 0.125, 0.4746], ["Mg", "8a", 0.125, 0.125, 0.125], ["Si", "16e", 0.4675, 0.125, 0.125], ["N", "16f", 0.125, 0.4972, 0.125], ["N", "32h", 0.0871, 0.3708, 0.4453]]}}, "values": {"formation_energy_eV_per_atom": -1.235, "energy_above_hull_meV_per_atom": 0, "cohesive_energy_eV_per_atom": 4.85, "band_gap_eV": 2.49, "gap_is_direct": false, "least_direct_gap_eV": 2.69, "density_g_per_cm3": 4.27, "volume_Å3_per_atom": 15.41, "magnetic_order": "none", "dimensions_of_bonding": 3, "is_polar": false, "nearest_neighbours_Å": {"Si–N": 1.73, "Mg–N": 2.16, "Sr–N": 2.51}, "neighbours": {"Sr1": "6 N (2 at 2.51, 2 at 2.69 and 2 at 2.86 Å)", "Sr2": "6 N (2 at 2.65, 2 at 2.74 and 2 at 3.04 Å) [2 more N at 3.27 Å]", "Mg": "4 N at 2.16 Å [MgN₄ square, angles 81 to 99°]", "Si": "4 N (2 at 1.73 and 2 at 1.80 Å) and 1 Si at 2.44 Å [SiN₄ tetrahedron, angles 95 to 114°]", "N1": "2 Si at 1.80 Å (85° apart) and 4 Sr (2 at 2.86 and 2 at 3.04 Å)", "N2": "1 Si at 1.73 Å, 1 Mg at 2.16 Å and 4 Sr at 2.51 to 2.74 Å"}, "shortest_distances_of_other_pairs_Å": {"Mg–Si": 2.65, "Sr–Si": 3.18, "Sr–Mg": 3.3, "Sr–Sr": 3.41}, "lowest_mixture_of_other_formulas": [{"formula": "Sr5Si2N6", "space_group": "C2/c", "share_of_atoms": 0.667, "formation_energy_eV_per_atom": -1.197, "structure_is_from": "the Materials Project"}, {"formula": "SrMg3SiN4", "space_group": "I4_1/a", "share_of_atoms": 0.231, "formation_energy_eV_per_atom": -1.182, "structure_is_from": "the Materials Project"}, {"formula": "SrSiN2", "space_group": "P2_1/c", "share_of_atoms": 0.103, "formation_energy_eV_per_atom": -1.391, "structure_is_from": "the Materials Project"}], "energy_above_that_mixture_meV_per_atom": -22}, "notes_on_the_results": {"notes": ["Through its 6 N, Sr1 shares edges with 7 Sr, 1 Mg and 2 Si, and corners with 4 Sr (Sr–N–Sr 127 to 158°), 2 Mg and 4 Si. Through its 6 N, Sr2 shares edges with 7 Sr and 2 Si, and corners with 4 Sr (Sr–N–Sr 130 to 158°), 4 Mg and 4 Si. Through its 4 N, Mg shares edges with 2 Sr and 2 Si, and corners with 12 Sr. Through its 4 N, Si shares edges with 4 Sr, 1 Mg and 1 Si, and corners with 8 Sr.", "The relaxed crystal is itself among the listed phases, one built by analogy with a form of Ba₄MgSi₂N₆.", "No moments survive from a start with parallel spins.", "The band gap is indirect, from a point near k = (0.47, 0, 0.01) to Γ. The least direct gap lies at Γ. Here k is in the reciprocal axes of the conventional cell."]}, "run_times": {"relaxation_and_ground_state": ["The learned potential PET-MAD, first guess at the structure, which DFT may not use (26 atoms): 14 s on 4 vCPUs (AMD EPYC).", "r²SCAN single point (26 atoms, 32 k-points, spin-polarised): 25 s on 4 vCPUs (AMD EPYC).", "r²SCAN single point (26 atoms, 96 k-points): 9 s on 16 vCPUs (AMD EPYC).", "r²SCAN relaxation (26 atoms, 32 k-points, 5 steps): 11 s on 16 vCPUs (AMD EPYC).", "r²SCAN single point with band energies, 3 runs (26 atoms, 32 k-points): from 9 s (bands at 25 k-points) to 13 s (bands at 56 k-points) on 16 vCPUs (AMD EPYC), summing to 31 s.", "Together these used 16 vCPU-minutes."]}}